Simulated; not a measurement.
{"formula": "InAlO3", "space_group": "P6_3/mmc", "property": "point defect", "of": {"defect": "O vacancy", "site": ["O", "4f", "1/3", "2/3", 0.0917]}, "method": {"name": "HSE06 supercell at one k-point, with the atoms held where r²SCAN left them after a search in PBEsol, and corrected for its size", "program": "VASP 6.6.1, with our DFT code for the band gap and the permittivities, and pydefect 0.10.1 for the correction", "known_error": "Seven anion vacancies' levels were 0.5 eV from measured ones on average."}, "notes": ["The remaining notes are on the crystal's structure and ground state.", "The gap in r²SCAN is typically 20 to 30% too narrow, by our tests."], "caution": "Some of these results are doubtful; see the notes after them.", "values": {"host_band_gap_eV": 4.05, "stable_charges": [2, 1, 0], "further_charges_may_be_stable": true, "transition_levels": [{"charges": "+2/+1", "above_valence_band_eV": 2.47, "below_conduction_band_eV": 1.58}, {"charges": "+1/0", "above_valence_band_eV": 2.72, "below_conduction_band_eV": 1.34}]}, "structure": {"cell": {"a": 3.251, "c": 11.871}, "sites": [["In", "2a", 0, 0, 0], ["Al", "2c", "1/3", "2/3", 0.25], ["O", "2b", 0, 0, 0.25], ["O", "4f", "1/3", "2/3", 0.0917]], "relaxed_in": "r²SCAN", "starting_structure": "a calculated one from the Materials Project"}, "ground_state": {"method": "r²SCAN", "program": "our DFT code", "energy_above_hull_meV_per_atom": 32, "magnetic_order": "none"}, "notes_on_the_results": {"notes": ["Charges from +2 to 0 were calculated, in a supercell of 90 atoms whose images lie 9.8 Å apart. There, at one mean-value k-point, away from Γ, VASP relaxed seven defect structures with PBEsol, and then, with r²SCAN, the best at each charge that the defect held. A relaxation stops, often at its first step in the second functional, once it is predicted to gain under 4 meV more in the first or 8 meV in the second, and that gain is counted. One that runs out of steps may have up to 50 meV left. The size correction (after Kumagai and Oba) uses a static permittivity of 8.9 to 11.7 by axis. Of two sites it is on the one that is lowest at a charge of +2, by 0.54 eV in PBEsol. Its other charges were started only there, and on another site its levels may differ.", "VASP then ran HSE06 on three of the defect's structures and on the perfect cell, with the atoms held. Those are the states that were stable in r²SCAN or might become so, and the hybrid hasn't tested any other charge. The valence-band top is the perfect cell's highest level, moved by r²SCAN's step from its k-point to the true top, and the gap of 4.1 eV is HSE06's by our DFT code.", "As the Fermi level rises through the gap, the defect's charge goes from +2 to +1, then 0. (+2/+1) lies 2.47 eV above the valence-band top and 1.58 eV below the conduction-band bottom. (+1/0) lies 2.72 eV above the valence-band top and 1.34 eV below the conduction-band bottom. No negative state was found to be stable in the gap.", "Counting from the valence-band top, the study from r²SCAN's energies, in the same gap, has (+2/+1) at 2.43 eV; (+1/0) at 2.77 eV.", "At a charge of +2, its nearest Al (at first 1.88 Å away) moves about 0.35 Å outwards, and its 3 nearest In (at first 2.17 Å away) move about 0.15 Å outwards. At a charge of +1, with one unpaired electron and 68% of the atoms' spin on three In and three O, its nearest Al (at first 1.88 Å away) moves about 0.3 Å outwards, and its 3 nearest In (at first 2.17 Å away) move by under 0.05 Å on average. At a charge of 0, its nearest Al (at first 1.88 Å away) moves about 0.25 Å outwards, and its 3 nearest In (at first 2.17 Å away) move about 0.15 Å inwards.", "No run was made at a negative charge, since the search stops where PBEsol shows no level of the defect's own for more electrons, so such a state isn't ruled out.", "HSE06 often makes so wide a gap too narrow, by a few tenths of an eV or, in the widest, by over 2 eV, so levels may lie further from one edge or both than is given, and one just inside the true gap may be missed.", "The remaining notes are on the crystal's structure and ground state.", "An estimate puts this formula's other structure higher. It rests on a stored DFT result in our DFT code's r²SCAN+rVV10, shifted by a fit to the scale of our DFT code's r²SCAN. Only the shift depends on a structure that a learned potential relaxed."]}, "run_times": {"this_property": ["Our DFT code, r²SCAN single point (10 atoms, 98 k-points): 3 s on 4 vCPUs (AMD EPYC 9R45).", "Our DFT code, HSE06 single point with band energies (10 atoms, 72 k-points, bands at 1 k-point): 7 s on 16 vCPUs (AMD EPYC).", "Our DFT code, r²SCAN single point with band energies (10 atoms, 243 k-points, bands at 4 k-points): 6 s on 4 vCPUs (AMD EPYC 7R13).", "Our DFT code, r²SCAN DFPT Γ-point phonons, permittivity and Born charges with their ground state (10 atoms, 98 k-points, further k-points of its own for the field's response): 20 s on 4 vCPUs (AMD EPYC 9R45).", "pydefect, finite-size charge corrections, 9 runs: 2 to 4 s each on 4 vCPUs, summing to 21 s.", "Its runs, timed or not, include those on the perfect crystal, and the semilocal search for the defect's structures."]}}